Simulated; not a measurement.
{"formula": "GeSbSe", "space_group": "Pnna", "property": "relaxed structure and formation energy", "method": {"name": "r²SCAN+rVV10", "program": "dft", "known_error": "On layered crystals in our tests, it missed measured formation enthalpies by 0.08 eV per atom and volumes by 1.9% on average. Its competing phases and elements may have used one too. Put on one zero, their energies agreed within 0.13 meV per atom in nine of ten, but about one magnetic run in fifty ended in another state."}, "notes": ["A learned potential took the relaxation's first steps, and DFT finished it. No distortion of lower symmetry was looked for, except any that an order of spins or orbitals brings, so the crystal may be unstable against one.", "The values with spin–orbit coupling rest on a further run, with no atom moved. All the others leave it out.", "The hull is built from a list of measured and predicted phases of these elements, in the same method. Most of those were relaxed by a learned potential and then loosely by DFT, which in a few left the potential's cell as it was.", "A label such as Ge1 counts that element's sites, in the structure's order.", "The formation energy is relative to diamond Ge, rhombohedral Sb and trigonal Se.", "Our list of phases has no other structure of this formula, so none was compared.", "The gap in r²SCAN+rVV10 is typically 20 to 30% too narrow, by our tests."], "structure": {"cell": {"a": 5.364, "b": 10.746, "c": 12.353}, "sites": [["Ge", "4c", 0.25, 0, 0.2419], ["Ge", "4d", 0.68, 0.25, 0.25], ["Sb", "8e", 0.0741, 0.5995, 0.8819], ["Se", "8e", 0.075, 0.6464, 0.3803]], "relaxed_in": "r²SCAN+rVV10", "before_relaxation": {"source": "a guess, made by putting other elements into another crystal's structure, and relaxing or resizing it with learned potentials", "space_group": "Pnna", "cell": {"a": 5.355, "b": 10.765, "c": 13.018}, "sites": [["Ge", "4c", 0.25, 0, 0.2471], ["Ge", "4d", 0.6828, 0.25, 0.25], ["Sb", "8e", 0.0743, 0.6014, 0.8799], ["Se", "8e", 0.0752, 0.6437, 0.3709]]}}, "values": {"formation_energy_eV_per_atom": -0.148, "energy_above_hull_meV_per_atom": 14, "cohesive_energy_eV_per_atom": 3.33, "band_gap_eV": 1.35, "gap_is_direct": false, "least_direct_gap_eV": 1.38, "density_g_per_cm3": 5.1, "volume_Å3_per_atom": 29.67, "magnetic_order": "none", "formation_energy_with_spin_orbit_eV_per_atom": -0.147, "band_gap_with_spin_orbit_eV": 1.33, "least_direct_gap_with_spin_orbit_eV": 1.35, "dimensions_of_bonding": 2, "is_polar": false, "nearest_neighbours_Å": {"Ge–Se": 2.37, "Ge–Sb": 2.65}, "neighbours": {"Ge1": "2 Se at 2.37 Å (101° apart) and 2 Sb at 2.68 Å [GeSe₂Sb₂ tetrahedron, angles 99 to 115°]", "Ge2": "2 Se at 2.39 Å (110° apart) and 2 Sb at 2.65 Å [GeSe₂Sb₂ tetrahedron, angles 99 to 120°]", "Sb": "2 Ge at 2.65 and 2.68 Å and 1 Sb at 2.85 Å", "Se": "2 Ge at 2.37 and 2.39 Å (96° apart)"}, "shortest_distances_of_other_pairs_Å": {"Ge–Ge": 3.54}, "lowest_mixture_of_other_formulas": [{"formula": "GeSe", "space_group": "R-3m", "share_of_atoms": 0.667, "formation_energy_eV_per_atom": -0.242, "structure_is_from": "Alexandria"}, {"formula": "Sb", "share_of_atoms": 0.333}], "energy_above_that_mixture_meV_per_atom": 14}, "notes_on_the_results": {"notes": ["The strongest bonds, judged by their lengths, form layers, and the shortest contact between those is Sb–Sb at 3.70 Å.", "The GeSe in the mixture lies 29 meV per atom below a measured form, which is in space group Pnma (COD 1528768).", "No moments survive from a start with parallel spins.", "The band gap is indirect, from a point near k = (0.17, 0.33, 0.5) to a point near k = (0.25, 0.4, 0.5). At their nearest, the two edges' k-points lie 0.11 Å⁻¹ apart. The least direct gap lies at a point near k = (0.23, 0.42, 0.5). Here k is in the reciprocal axes of the conventional cell."]}, "run_times": {"relaxation_and_ground_state": ["The learned potential PET-MAD, first guess at the structure, which DFT may not use (24 atoms): 12 s on 4 vCPUs (Intel Xeon).", "r²SCAN+rVV10 single point (24 atoms, 16 k-points, spin-polarised): 20 s on 16 vCPUs (AMD EPYC).", "r²SCAN+rVV10 single point (24 atoms, 8 k-points): 25 s on 4 vCPUs (AMD EPYC).", "r²SCAN+rVV10 relaxation, 2 runs (24 atoms): 19 s (60 k-points, 2 steps) and 31 s (16 k-points, 9 steps) on 16 vCPUs (AMD EPYC).", "r²SCAN+rVV10 single point with band energies, 5 runs (24 atoms, 16 k-points): from 16 s (bands at 10 k-points) to 32 s (bands at 37 k-points) on 16 vCPUs (AMD EPYC), summing to 2.0 min.", "r²SCAN+rVV10+SOC single point with band energies (24 atoms, 8 k-points, bands at 15 k-points): 39 s on 16 vCPUs (AMD EPYC).", "Together these used 64 vCPU-minutes."]}}